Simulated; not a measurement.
{"material": "amorphous La₂Si₂O₇", "defect": "interstitial Na", "method": "These results are calculated by density functional theory, in the hybrid HSE06 unless a key names another functional. The film is modelled by 6 periodic cells, with no surface, which were chosen from 8 for a low energy, a wide gap and few dangling bonds. First the learned potential PET-MAD-S 1.6 quenched them from the melt at about 70 K/ps, with springs to keep hot anions from pairing. r²SCAN then aged each by keeping whichever of over 100 local disturbances lowered it, and r²SCAN+rVV10 relaxed it to zero stress. Plain r²SCAN then relaxed its atoms once more. Each site is a random hollow of a cell. The film only relaxes about the defect, and isn't melted or annealed with it, so an impurity that was there during growth may be bonded otherwise. The search can move the defect by a bond or more, and to another place at each charge. Our plane-wave PAW DFT code relaxed each charge at fixed volume and spin, first in r²SCAN (500 eV) from distorted starts and from the neighbouring charges' structures, and then in HSE06 (450 eV) from the best of those, at Γ. Spin–orbit coupling and zero-point motion are left out. Charged cells have Kumagai and Oba's correction, and vertical levels that of Gake et al., both in our own code, with the film's dielectric constants from perturbation theory in r²SCAN, at Γ in one to three of its cells.", "known_error": "In our tests, mostly on vacancies, H and main-group guests in oxides and nitrides, a site's thermodynamic level in HSE06 moved by 0.05 eV in VASP at the same structures (root mean square), by 0.2 in a cell four times as large, and by 0.2 with 60% more starts, which moved a mean of six sites by 0.1. Most hardly moved, and a few by 1 eV or more. Those starts moved HSE06's vertical levels by 0.4 eV, and formation energies in both HSE06 and r²SCAN by 0.2, apart from two sites in Si₃N₄. Where we compared them, HSE06's gaps of such cells lay from about 1.5 eV under measured ones (SiO₂ and AlN) to about 1 over (Nb₂O₅), so whether a level near an edge is in a real film's gap isn't settled.", "check_against_measurements": "In HSE06, eleven vertical levels in amorphous oxides were 0.9 eV from measured absorption, photoemission and detrapping energies (root mean square), which misses our bar of 0.6, though an absorption also has the attraction that these leave out. The error in a change was 1.2 eV, against 2.1 for predicting none. HSE06's thermodynamic levels in two silicate glasses failed against redox potentials in melts: under 80% of pairs were in order, and changes were worse than predicting none. A melt compensates each charge and these cells don't, and the errors follow the defect's charge, by about 1 eV for each unit.", "definitions": "A level is the Fermi level at which two relaxed charges are equal in energy, whatever barrier lies between them. A vertical level keeps the atoms of its first charge, and has no attraction between electron and hole. Each method's edges are its own highest filled and lowest empty levels of the same cell with nothing added. They can be tail states, and they and the film's own traps can lie on the miscoordinated atoms that a fast quench leaves. U is the level at which a charge gains an electron less that at which it loses one. It is given only at sites where every carrier is on or beside the defect, and the spin on the Na changes in both steps with no bond between anions made or broken, so its mean needn't be the difference of the mean levels. A carrier counts as spread if under about half of it lies in a sphere of 15 atoms' volume. So small a cell can't hold a shallow, hydrogen-like state. A state with no unpaired electron is spin-restricted. Each method has its own state of each charge, which is the lowest that it found, except that one with a spread carrier has to be 0.7 eV lower to count, and one with a carrier trapped elsewhere 0.5 eV. Charges that weren't tried can be lower, as the film itself can trap further carriers. A bond is any contact within 0.45 Å of the covalent radii's sum that no third atom bridges at over 80°. Formation energies have the Fermi level at the method's own valence edge, and exchange atoms with bcc Na. They leave out what the glass itself gained, where undoing the defect shows a gain. If the Na held all the change, its formal valence would be the charge. An atom's spin or share is that in its Voronoi cell.", "charges_tried": ["+1", "0"], "site": "2 of 6", "place_angstrom": [11.0, 4.03, 1.72], "the_host_cells_atoms_by_number_of_bonds_in_r2scan": {"La": {"6": 3, "7": 6, "8": 11}, "O": {"2": 3, "3": 46, "4": 21}, "Si": {"4": 20}}, "structure_before_relaxing_made_from_the_r2scan_host": {"lattice_angstrom": [[11.827, -0.189, -0.436], [-0.199, 11.083, 0.387], [-0.418, 0.364, 11.994]], "positions_angstrom": {"La1": [1.03, 6.84, 3.81], "La2": [10.43, 5.67, 6.01], "La3": [8.43, 5.66, 9.57], "La4": [3.99, 1.27, 1.88], "La5": [2.91, 9.39, 6.31], "La6": [5.82, 4.3, 0.14], "La7": [7.05, 10.59, 5.03], "La8": [8.84, 6.11, 2.24], "La9": [1.8, 6.75, 9.69], "La10": [2.69, 10.22, 9.88], "La11": [7.77, 9.98, 1.3], "La12": [11.55, 1.12, 1.29], "La13": [2.99, 3.25, 8.86], "La14": [9.23, 2.0, 6.92], "La15": [5.1, 6.84, 8.0], "La16": [2.03, 3.06, 4.61], "La17": [10.99, 10.38, 5.57], "La18": [5.8, 3.87, 4.61], "La19": [10.89, 8.59, 11.68], "La20": [8.29, 9.49, 8.28], "O21": [2.77, 7.09, 5.68], "O22": [8.95, 10.99, 6.29], "O23": [1.11, 5.15, 5.8], "O24": [4.07, 0.0, 7.26], "O25": [2.17, 2.31, 6.85], "O26": [2.13, 4.99, 2.81], "O27": [11.23, 2.18, 9.66], "O28": [1.05, 8.43, 1.99], "O29": [6.11, 4.75, 8.75], "O30": [0.45, 8.97, 9.79], "O31": [10.27, 4.05, 8.0], "O32": [6.45, 2.63, 1.75], "O33": [5.21, 0.39, 9.42], "O34": [1.73, 1.18, 9.04], "O35": [5.89, 10.26, 2.7], "O36": [4.79, 6.58, 1.01], "O37": [1.58, 9.41, 4.34], "O38": [9.56, 0.3, 8.83], "O39": [3.09, 4.09, 12.76], "O40": [-0.1, 6.92, 8.24], "O41": [9.83, 8.36, 1.66], "O42": [7.16, 8.4, 6.33], "O43": [2.78, 8.4, 11.36], "O44": [4.95, 7.71, 3.37], "O45": [5.21, 2.36, 7.78], "O46": [7.23, 3.42, 6.64], "O47": [10.95, 10.37, 3.06], "O48": [11.35, 2.41, 3.29], "O49": [6.78, 0.2, 7.2], "O50": [1.0, 4.36, 9.55], "O51": [6.89, 7.72, 9.32], "O52": [4.47, 0.16, -0.29], "O53": [9.88, 7.75, 9.54], "O54": [4.22, 6.35, 10.51], "O55": [8.41, 6.4, 4.69], "O56": [9.17, 1.73, 11.07], "O57": [7.08, 7.73, 1.85], "O58": [10.85, 7.92, 4.13], "O59": [8.65, 9.45, 3.68], "O60": [6.31, 5.38, 2.65], "O61": [6.08, 6.04, 5.99], "O62": [8.91, 3.49, 2.67], "O63": [4.16, 2.32, 3.9], "O64": [11.52, 1.29, 6.61], "O65": [6.67, 1.3, 11.32], "O66": [3.29, 8.36, 8.47], "O67": [7.57, 3.89, 11.29], "O68": [4.69, 9.82, 4.89], "O69": [1.9, 2.44, 2.27], "O70": [10.53, 5.81, 0.51], "O71": [3.0, 5.49, 7.84], "O72": [7.98, 9.22, 11.2], "O73": [10.54, 4.64, 10.42], "O74": [7.57, 2.56, 9.08], "O75": [4.69, 2.82, 10.55], "O76": [8.45, 6.34, 7.27], "O77": [5.42, 8.64, 11.3], "O78": [10.81, 5.09, 3.42], "O79": [3.41, 9.66, 2.52], "O80": [0.43, 6.75, 11.61], "O81": [10.78, 11.03, 11.55], "O82": [7.37, 1.86, 4.06], "O83": [1.22, 10.73, 7.26], "O84": [10.42, 8.93, 7.3], "O85": [7.2, 6.57, 11.58], "O86": [9.87, 3.5, 5.2], "O87": [1.48, 11.13, 2.13], "O88": [0.69, 4.02, 0.8], "O89": [3.65, 4.54, 5.53], "O90": [8.69, 1.0, 1.83], "Si91": [10.1, 8.98, 3.14], "Si92": [1.76, 9.68, 2.75], "Si93": [4.15, 7.63, 11.54], "Si94": [7.51, 6.82, 5.98], "Si95": [6.5, 3.36, 8.05], "Si96": [2.63, 5.58, 6.24], "Si97": [6.91, 8.04, 10.94], "Si98": [-0.56, 5.61, 12.13], "Si99": [1.21, 1.16, 7.49], "Si100": [10.27, 0.93, 10.11], "Si101": [11.28, 3.74, 9.22], "Si102": [10.29, 3.56, 3.65], "Si103": [7.83, 2.18, 2.52], "Si104": [4.75, 9.32, 3.36], "Si105": [7.74, 2.42, 10.74], "Si106": [2.14, 3.92, 1.61], "Si107": [5.8, 6.87, 2.28], "Si108": [11.1, 8.06, 8.48], "Si109": [5.38, 0.68, 7.8], "Si110": [5.1, 1.28, 10.8], "Na111": [11.0, 4.03, 1.72]}}, "gap_in_hse06_ev": 5.89, "gap_in_r2scan_ev": 4.62, "levels": [{"charges": "+1/0", "above_valence_edge_in_hse06_ev": 5.27, "below_conduction_edge_in_hse06_ev": 0.63, "above_valence_edge_in_r2scan_ev": 4.3}], "vertical_levels": [{"from_charge": "0", "to_charge": "+1", "above_valence_edge_in_hse06_ev": 4.23, "below_conduction_edge_in_hse06_ev": 1.66}], "gained_by_the_glass_itself_in_hse06_ev": 0.04, "gained_by_the_glass_itself_in_r2scan_ev": 0.11, "states_in_hse06": [{"charge": "+1", "unpaired_electrons": 0, "lowest_of_the_charges_tried_at_fermi_levels": "below 5.27 eV", "formation_energy_in_r2scan_ev": -3.02, "correction_included_in_hse06_ev": 0.27, "bonds_of_the_added_Na": "O at 2.21, O at 2.31, O at 2.48, O at 2.49, O at 2.57, La at 3.40 Å", "other_minima": [{"uncorrected_energy_over_this_in_hse06_ev": 0.09, "unpaired_electrons": 0}], "unpaired_electrons_tried_in_either_method": [0], "starts": {"HSE06": 2, "r²SCAN": 8}, "largest_force_ev_per_angstrom": 0.024, "relaxed_positions_of_atoms_that_moved_over_0.15_angstrom": {"La1": [0.85, 6.66, 3.45], "La4": [4.18, 1.23, 2.01], "La8": [8.92, 6.24, 2.46], "La12": [11.88, 0.86, 1.45], "La16": [2.16, 3.13, 4.59], "La17": [10.79, 10.48, 5.63], "La19": [10.8, 8.7, 11.59], "O21": [3.47, 7.13, 6.1], "O22": [8.79, 11.05, 6.41], "O23": [1.31, 5.54, 5.64], "O25": [2.0, 2.47, 6.83], "O26": [2.26, 4.92, 2.77], "O28": [0.98, 8.56, 1.8], "O31": [10.22, 4.12, 8.12], "O33": [5.05, 0.41, 9.43], "O37": [1.78, 8.75, 4.22], "O39": [3.26, 4.01, 12.77], "O41": [9.79, 8.62, 1.56], "O44": [5.18, 7.68, 3.48], "O47": [11.16, 10.25, 3.25], "O49": [6.64, 0.12, 7.25], "O52": [4.37, 0.27, -0.25], "O58": [10.69, 7.67, 3.8], "O59": [8.74, 9.56, 3.75], "O68": [4.55, 9.91, 4.77], "O70": [10.77, 5.69, 0.83], "O73": [10.5, 4.67, 10.59], "O78": [10.82, 4.97, 3.54], "O79": [3.52, 9.31, 2.31], "O80": [0.36, 6.88, 11.56], "O81": [10.86, 11.15, 11.65], "O83": [1.15, 10.88, 6.95], "O87": [1.8, 11.03, 2.71], "O88": [0.92, 4.08, 0.68], "Si92": [1.94, 9.44, 2.76], "Si96": [2.82, 5.68, 6.26], "Si106": [2.29, 3.86, 1.56], "Na111": [9.74, 3.35, 0.57]}}, {"charge": "0", "unpaired_electrons": 1, "carriers": "on or beside the defect", "lowest_of_the_charges_tried_at_fermi_levels": "above 5.27 eV", "formation_energy_in_r2scan_ev": 1.28, "bonds_of_the_added_Na": "O at 2.22, O at 2.40, O at 2.40, O at 2.57, La at 3.33 Å", "atoms_with_most_spin": [{"atom": "Na111", "spin": 0.28}, {"atom": "La12", "spin": 0.25, "from_the_added_atom_angstrom": 3.3, "bonds": "O at 2.34, O at 2.35, O at 2.39, O at 2.47, O at 2.52, O at 3.15, Na at 3.33 Å"}], "other_minima": [{"uncorrected_energy_over_this_in_hse06_ev": -0.25, "unpaired_electrons": 1, "carriers": "some trapped elsewhere in the film"}], "unpaired_electrons_tried_in_either_method": [1], "starts": {"HSE06": 2, "r²SCAN": 22}, "largest_force_ev_per_angstrom": 0.031, "relaxed_positions_of_atoms_that_moved_over_0.15_angstrom": {"La1": [0.87, 6.65, 3.37], "La3": [8.45, 5.71, 9.42], "La4": [4.12, 1.26, 2.0], "La8": [8.96, 6.18, 2.45], "La12": [11.81, 0.89, 1.48], "La14": [9.21, 2.08, 7.12], "La17": [10.75, 10.71, 5.54], "La19": [10.72, 8.77, 11.57], "O21": [3.48, 7.15, 6.09], "O22": [8.74, 11.15, 6.42], "O23": [1.31, 5.58, 5.63], "O24": [3.88, 0.02, 7.25], "O25": [1.99, 2.54, 6.84], "O26": [2.38, 4.93, 2.86], "O28": [0.96, 8.65, 1.77], "O30": [0.43, 9.15, 9.66], "O31": [10.17, 4.24, 8.19], "O33": [5.04, 0.41, 9.43], "O37": [1.77, 8.73, 4.21], "O39": [3.44, 3.95, 12.95], "O40": [-0.07, 7.07, 8.13], "O41": [9.76, 8.61, 1.59], "O44": [5.14, 7.65, 3.45], "O47": [11.18, 10.15, 3.27], "O48": [11.3, 2.1, 3.57], "O49": [6.57, 0.07, 7.22], "O52": [4.31, 0.27, -0.29], "O53": [9.85, 7.89, 9.39], "O56": [9.04, 1.65, 11.05], "O58": [10.67, 7.55, 3.76], "O59": [8.76, 9.52, 3.84], "O62": [8.93, 3.38, 2.77], "O64": [11.4, 1.38, 6.76], "O68": [4.53, 9.86, 4.81], "O69": [1.88, 2.52, 2.11], "O70": [10.99, 5.83, 0.91], "O73": [10.57, 4.68, 10.67], "O74": [7.43, 2.43, 9.03], "O78": [10.91, 4.85, 3.53], "O79": [3.5, 9.34, 2.33], "O80": [0.14, 7.07, 11.31], "O81": [10.89, 11.19, 11.63], "O83": [1.12, 11.0, 6.87], "O84": [10.4, 9.06, 7.17], "O85": [7.38, 6.57, 11.53], "O87": [1.82, 11.1, 2.81], "O88": [1.45, 4.61, 0.44], "Si92": [1.91, 9.49, 2.78], "Si96": [2.81, 5.7, 6.24], "Si98": [-0.33, 5.8, 12.15], "Si99": [1.14, 1.26, 7.39], "Si101": [11.23, 3.86, 9.36], "Si102": [10.3, 3.36, 3.78], "Si105": [7.62, 2.32, 10.66], "Si106": [2.42, 3.96, 1.57], "Si108": [11.1, 8.21, 8.35], "Si109": [5.21, 0.66, 7.8], "Na111": [9.78, 3.36, 0.53]}}]}